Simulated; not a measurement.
{"formula": "PdPt2F9", "space_group": "C2", "property": "effective masses", "method": {"name": "r²SCAN without spin–orbit coupling or phonons, as the bare bands' conductivity masses, averaged over each edge's carriers at 300 K", "program": "The DFT code and BoltzTraP2 26.3.1", "known_error": "We have no test on magnets or on bands as narrow as its holes', whose masses depend strongly on the functional, and whose real carriers often hop as small polarons."}, "notes": ["A carrier's mass is the harmonic mean over directions.", "The distance to the next band is the least at one k-point, among the states within 0.1 eV of the edge.", "A density-of-states mass is that of one band with both spins which would hold as many carriers.", "Spin–orbit coupling on its heavy atoms can change the masses markedly.", "The moments are held in their order, which a real crystal may have lost at 300 K. Another order, even of nearly the same energy, can halve or double a heavy mass.", "Coordinates of k are in the reciprocal axes of the conventional cell.", "The remaining notes are on the crystal's structure and ground state.", "r²SCAN can choose the wrong magnetic order, or give one to a crystal that really has none."], "caution": "Some of these results are doubtful; see the notes after them.", "values": {"electron_mass_mₑ": 1.7, "electron_masses_by_direction_mₑ": {"at 6° from [101]": 0.75, "at 4° from [10−1]": 4.5, "along b": 6.6}, "electron_density_of_states_mass_mₑ": 2.2, "effective_density_of_conduction_states_at_300_K_per_cm3": 8.2e+19, "conduction_bottom_at": "Γ", "distance_to_the_next_conduction_band_of_its_spin_eV": 0.33, "distance_to_the_conduction_bottom_of_the_other_spin_eV": 0.14, "hole_mass_mₑ": 19, "hole_masses_by_direction_mₑ": {"at 4° from [10−1]": 9.9, "along b": 32, "at 6° from [101]": 43}, "hole_density_of_states_mass_mₑ": 9.4, "effective_density_of_valence_states_at_300_K_per_cm3": 7.3e+20, "valence_top_at": "zone-boundary point k = (1, 0, 0)", "distance_to_the_next_valence_band_of_its_spin_eV": 0.37, "distance_to_the_valence_top_of_the_other_spin_eV": 0.68}, "structure": {"cell": {"a": 8.879, "b": 4.937, "c": 7.528, "beta": 92.85}, "sites": [["Pd", "2a", 0, 0, 0], ["Pt", "4c", 0.1709, 0.4665, 0.6526], ["F", "2b", 0, 0.3018, 0.5], ["F", "4c", 0.0334, 0.6407, 0.8071], ["F", "4c", 0.165, 0.1168, 0.2006], ["F", "4c", 0.1689, 0.7992, 0.4988], ["F", "4c", 0.1699, 0.1541, 0.8053]], "relaxed_in": "r²SCAN", "starting_structure": "a calculated one, made by putting other elements into a structure from the Materials Project or the Crystallography Open Database and relaxing it with the learned potential PET-OMat"}, "ground_state": {"method": "r²SCAN", "program": "dft", "energy_above_hull_meV_per_atom": 79, "magnetic_order": "ferromagnetic", "kind_of_order_is_decided_in_this_method": null}, "notes_on_the_results": {"notes": ["HSE06 puts the conduction bottom near k = (1, 0.34, 0), so the electrons' masses may differ from these.", "The gap of these bands, 0.19 eV, is well under HSE06's, 0.99, so their edges may be other states than the real ones, or have other shapes.", "The remaining notes are on the crystal's structure and ground state.", "The crystal's relaxation began in space group P321 with 12 atoms in the primitive cell, and didn't keep that symmetry.", "Without a U, the gap in r²SCAN of a compound with moments on an open d shell can be several times too narrow.", "Another kind of magnetic order may lie about as low."]}, "run_times": {"this_property": ["r²SCAN single point with band energies, 5 runs (12 atoms, 240 k-points, spin-polarised): from 1.7 min (bands at 267 k-points) to 3.5 min (bands at 105 k-points) on 4 vCPUs (Intel Xeon), summing to 15 min.", "BoltzTraP2, band interpolation and Boltzmann transport (12 atoms, 5 bands, 634 irreducible k-points): 16 s on 4 vCPUs (AMD EPYC).", "Together these used 60 vCPU-minutes."]}}